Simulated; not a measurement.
{"formula": "Y2Zn3", "space_group": "Immm", "property": "Bader charges", "method": {"name": "r²SCAN, with Bader's analysis of the density", "program": "our DFT code", "known_error": "In our tests on over 100 crystals, our DFT code's and VASP's mean charges of an element differed by 0.01 e in the median, and by about 0.3 e at most, in perchlorates, where our DFT code's match a calculation with all the electrons."}, "notes": ["Sites are numbered by element in the order of the structure's list, and are given only where an element's atoms differ by 0.05 e or more.", "A Bader charge is not an oxidation state: in a salt it's usually smaller, and in an alloy it also counts how the atoms share the space.", "Our own script averages the atoms' charges, and gives any maximum of the density on a bond between two like atoms of a non-metal or metalloid to those atoms.", "Electrons between the atoms, as in an electride, count as an atom's unless the density has a maximum there."], "values": {"mean_charges_e": {"Y": 1.5, "Zn": -1.0}, "charges_of_unlike_sites_e": {"Zn1": -0.84, "Zn2": -1.08}, "mean_basin_volumes_Å3": {"Y": 18.1, "Zn": 23.0}}, "structure": {"cell": {"a": 4.234, "b": 5.465, "c": 9.098}, "sites": [["Y", "4i", 0, 0, 0.298], ["Zn", "2b", 0, 0.5, 0.5], ["Zn", "4g", 0, 0.2628, 0]], "relaxed_in": "r²SCAN", "starting_structure": "a calculated one from the Alexandria database"}, "ground_state": {"method": "r²SCAN", "program": "our DFT code", "energy_above_hull_meV_per_atom": 75, "magnetic_order": "none"}, "notes_on_the_results": {"notes": ["The remaining notes are on the crystal's structure and ground state.", "Another structure of this formula, one from Alexandria in space group Cmcm, lies 49 meV per atom below the crystal."]}, "run_times": {"this_property": ["Our DFT code, r²SCAN single point with Bader charges (5 atoms, 864 k-points): 28 s on 4 vCPUs (Intel Xeon)."]}}